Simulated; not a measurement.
{"formula": "LaRh3Zn2", "space_group": "P6/mmm", "property": "orbital make-up of the electronic states", "method": {"name": "r²SCAN, with Löwdin's projections of the states", "program": "our DFT code", "known_error": "In our tests on 61 crystals, our DFT code and VASP agreed within 0.05 eV on a centre and 1 point on a share nine times in ten, but another choice of orbitals often changes a share by 10 to 60% of itself, and typically moves a centre by 0.1 eV, or by 0.3 for an early metal's d and 0.7 for a metal's p."}, "notes": ["Our DFT code projects the states on free atoms' orbitals, made orthogonal by Löwdin's method, and our own script averages over energy, so counts and shares are approximate.", "A shell's centre is the mean energy of the middle 80% of its filled states, over all its element's atoms, and its marks are the means around their 10% and 90% points. Its count includes its share of the bonds, so a formally empty shell has one too.", "In our tests against measurement (in arXiv:1505.05245 and arXiv:2007.11150), r²SCAN put the d states of Zn and Cd 1.6 to 3.2 eV too high.", "Energies are from the Fermi level, and states are counted down to −12 eV, or −17 for La 5d and Zn 3d. A shell may have gaps between its marks, so its centre is a mean and needn't be a level. Weight in a distant band can pull a mark far out, and the centre too.", "Densities of states are of both spins, and are converged to about 5%, except beside narrow peaks and in dips. Those at the Fermi level are averaged over about 0.1 eV, so beside a steep edge they take in its tail.", "The rest of the states lies in shells that aren't named, such as most elements' outer s, or in no orbital, as between the atoms. Most metals' empty p shells aren't projected on, so their neighbours' counts and shares take in part of that weight.", "The d shell of La is wide enough to take in part of the neighbours' states, so its weight in the filled states and at the Fermi level can be too high.", "The f shell of La is empty in the free atom, so its count is mixed in from other states, and its weight in the filled states and at the Fermi level depends much on the projection."], "values": {"filled_shells": {"La 5d": {"electrons_per_atom": 2.2, "centre_eV": -2.65, "lower_mark_eV": -5.7, "upper_mark_eV": -0.8}, "La 4f": {"electrons_per_atom": 0.2, "centre_eV": -1.62, "lower_mark_eV": -4.1, "upper_mark_eV": -0.5}, "Rh 4d": {"electrons_per_atom": 8.5, "centre_eV": -2.06, "lower_mark_eV": -4.1, "upper_mark_eV": -0.5}, "Zn 3d": {"electrons_per_atom": 9.9, "centre_eV": -7.13, "lower_mark_eV": -7.3, "upper_mark_eV": -6.6}}, "states_at_the_fermi_level_per_eV_per_atom": 0.5, "mean_states_per_eV_per_atom_in_ranges_from_the_fermi_level": {"−1.5 to 0 eV": 1.15, "−0.3 to 0 eV": 0.55, "0 to 0.3 eV": 0.48, "0 to 1.5 eV": 0.45}, "shares_at_the_fermi_level_percent": {"Rh 4d": 64, "La 5d": 13, "Zn 3d": 2, "La 4f": 1, "the rest": 21}, "states_at_the_fermi_level_per_eV_per_atom_of_its_element": {"La 5d": 0.38, "La 4f": 0.042, "Rh 4d": 0.64, "Zn 3d": 0.023}}, "structure": {"cell": {"a": 5.497, "c": 3.948}, "sites": [["La", "1a", 0, 0, 0], ["Rh", "3g", 0.5, 0, 0.5], ["Zn", "2c", "1/3", "2/3", 0]], "relaxed_in": "r²SCAN", "starting_structure": "a calculated one from the Open Quantum Materials Database"}, "ground_state": {"method": "r²SCAN", "program": "our DFT code", "energy_above_hull_meV_per_atom": 15, "magnetic_order": "none"}, "notes_on_the_results": {"notes": ["Within 1.5 eV of the Fermi level the density of states, per eV and atom and averaged over about 0.1 eV, is highest (1.51) at −0.55 eV. Within 1.5 eV of the Fermi level it is lowest (0.36) at +1.05 eV."]}, "run_times": {"this_property": ["Our DFT code, r²SCAN single point with density of states (6 atoms, 576 k-points, 3,332-point k-mesh for the density of states): 29 s on 4 vCPUs (AMD EPYC)."]}}